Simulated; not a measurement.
{"formula": "CeWO4Cl", "space_group": "P2_1/c", "property": "relaxed structure and ground state", "method": {"name": "revPBE", "program": "dft", "in_general": "The crystal is relaxed with density functional theory in a plane-wave PAW code, using revPBE, a GGA functional, with spin. DFT starts from a learned potential's guess (PET-MAD or PET-OMat) where that lies near the starting structure, and from the starting structure too where the guess goes far. A few collinear magnetic orders are tried wherever a moment survives, and the relaxation keeps the starting symmetry unless such an order lowers it. All this is at 0 K, for perfectly ordered crystals, without zero-point energy, spin–orbit coupling, a Hubbard U or long-range dispersion forces."}, "notes": ["Ce's 4f electrons are in the valence. Functionals often place such levels poorly, and we haven't tested revPBE on them."], "values": {"volume_Å3_per_atom": 16.87, "density_g_per_cm3": 5.95, "formation_energy_eV_per_atom": -2.446, "band_gap_eV": 0.23, "least_direct_gap_eV": 0.23, "magnetic_order": "ferromagnetic", "net_spin_moment_μB_per_formula_unit": 1.0, "largest_atomic_spin_moment_μB": 0.92}, "structure": {"cell": {"a": 20.177, "b": 6.12, "c": 7.797, "beta": 101.12}, "sites": [["Ce", "4e", 0.1079, 0.1939, 0.1789], ["Ce", "4e", 0.3922, 0.6945, 0.5714], ["W", "4e", 0.176, 0.7469, 0.4869], ["W", "4e", 0.3241, 0.2479, 0.8123], ["O", "4e", 0.1348, 0.0184, 0.4754], ["O", "4e", 0.1365, 0.0134, 0.9062], ["O", "4e", 0.1671, 0.6823, 0.7121], ["O", "4e", 0.2354, 0.2423, 0.2456], ["O", "4e", 0.2647, 0.7474, 0.0084], ["O", "4e", 0.3326, 0.1814, 0.046], ["O", "4e", 0.3631, 0.5134, 0.2707], ["O", "4e", 0.3662, 0.5175, 0.8419], ["Cl", "4e", 0.0035, 0.7293, 0.6285], ["Cl", "4e", 0.4965, 0.2283, 0.1254]], "relaxed_in": "revPBE", "starting_structure": "a measured one from the Crystallography Open Database", "before_relaxation": {"space_group": "Pc", "cell": {"a": 19.606, "b": 5.895, "c": 7.801, "beta": 101.47}, "sites": [["Ce", "2a", 0, 0.0523, 0], ["Ce", "2a", 0.2076, 0.447, 0.8499], ["Ce", "2a", 0.5, 0.0542, 0.7458], ["Ce", "2a", 0.7077, 0.4475, 0.1028], ["W", "2a", 0.2817, 0.0029, 0.1087], ["W", "2a", 0.4254, 0.4984, 0.9294], ["W", "2a", 0.7819, 0.0014, 0.9141], ["W", "2a", 0.9262, 0.497, 0.7389], ["O", "2a", 0.2398, 0.276, 0.586], ["O", "2a", 0.2408, 0.2702, 0.1498], ["O", "2a", 0.2746, 0.0764, 0.8788], ["O", "2a", 0.335, 0.494, 0.9282], ["O", "2a", 0.3714, 0.008, 0.673], ["O", "2a", 0.4269, 0.4361, 0.705], ["O", "2a", 0.47, 0.243, 0.0193], ["O", "2a", 0.4741, 0.2338, 0.4542], ["O", "2a", 0.7403, 0.2711, 0.8424], ["O", "2a", 0.7413, 0.2776, 0.3952], ["O", "2a", 0.7705, 0.0649, 0.1379], ["O", "2a", 0.834, 0.487, 0.669], ["O", "2a", 0.8715, 0.028, 0.4291], ["O", "2a", 0.9343, 0.4565, 0.9679], ["O", "2a", 0.9731, 0.239, 0.2623], ["O", "2a", 0.9741, 0.2463, 0.7056], ["Cl", "2a", 0.0917, 0.4903, 0.0445], ["Cl", "2a", 0.1145, 0.0108, 0.8077], ["Cl", "2a", 0.5919, 0.4882, 0.7957], ["Cl", "2a", 0.615, 0.0153, 0.0579]]}}, "measured": ["The calculation began from the structure of COD 7714752 (Jiao et al., Dalton Transactions, 2023, doi:10.1039/d3dt03640e)."], "notes_on_the_results": {"notes": ["Relaxed CeWO₄Cl: space group P2_1/c, 56 atoms in the primitive cell, 16.87 Å³ per atom, 5.95 g/cm³", "The crystal began in space group Pc with 56 atoms in the primitive cell, and ended within 0.03 Å of this higher symmetry.", "Neighbours: Ce1 and Ce2 have 6 O at 2.49 to 2.59 Å and 3 Cl at 2.96 to 3.31 Å. W1 and W2 have 5 O (4 at 1.76 to 1.85 and 1 at 2.16 Å) [WO₅ trigonal bipyramid]. O1, O2, O7 and O8 have 1 W at 1.84 to 1.85 Å and 2 Ce at 2.49 to 2.56 Å. O3 and O6 have 2 W (1 at 1.84 and 1 at 2.16 Å) (154° apart) and 1 Ce at 2.58 to 2.59 Å. O4 and O5 have 1 W at 1.76 Å and 1 Ce at 2.54 to 2.55 Å. Cl1 and Cl2 have 3 Ce at 2.96 to 3.31 Å. The shortest Ce–W distance is 3.49 Å, W–W 3.90 Å and Ce–Ce 3.96 Å.", "DFT ends in this structure from the starting structure. From a learned potential's guess it ends with 2 of the 56 atoms over 0.15 Å from their places here, by up to 0.36 Å for W. That is 38 meV higher for all 56 atoms together, though on another k-mesh.", "Formation energy: −2.446 eV per atom, from fcc Ce (space group Fm-3m), bcc W (space group Im-3m), O₂ molecules and Cl₂ molecules.", "Magnetism: undecided, since the lowest states are too close to rank with confidence. One has opposed spins and no net moment, and the results here are for another, which is ferromagnetic, with a net moment of 1.00 μB per formula unit (μ₀M = 0.099 T). The moments within atomic spheres, whose radii are about 0.4 of each atom's shortest bond and so grow with it, are Ce2 0.92, Ce1 0.92 μB.", "This is the lowest state found from 50 collinear starts. On the structure relaxed from parallel spins, rougher runs with fewer k-points give the states these energies in meV per Ce, by the share of pairs that are opposed: none of Ce2–Ce2 at 3.96 Å, none of Ce1–Ce1 at 5.26 Å, all of Ce2–Ce2 at 5.26 Å and none of Ce1–Ce2 at 6.41 Å, −2.6; none of Ce2–Ce2 at 3.96 Å, all of Ce1–Ce1 at 5.26 Å, none of Ce2–Ce2 at 5.26 Å and all of Ce1–Ce2 at 6.41 Å, −2.4; all of Ce2–Ce2 at 3.96 Å, none of Ce1–Ce1 at 5.26 Å, all of Ce2–Ce2 at 5.26 Å and none of Ce1–Ce2 at 6.41 Å, −0.4; parallel, 0. With each relaxed and with the full k-points, the best other state lies 0.1 meV per Ce higher. The list leaves out further states, from −0.4 up.", "Band gap (revPBE): 0.23 eV, direct, at Γ. Both edges belong to the majority spin."]}, "run_times": {"this_calculation": ["The learned potential PET-MAD, first guess at the structure, which DFT may not use (56 atoms): 25 s on 4 vCPUs (AMD EPYC).", "revPBE single point, 123 runs: from 27 s (56 atoms, 18 k-points, light settings) to 67 min (112 atoms, 12 k-points, spin-polarised, light settings) on 16 vCPUs, summing to 33 h.", "revPBE single point, 9 runs (spin-polarised): from 5.2 min (112 atoms, 12 k-points, light settings) to 68 min (56 atoms, 50 k-points) on 32 vCPUs, summing to 6.6 h.", "revPBE relaxation, 7 runs (spin-polarised): from 6.9 min (56 atoms, 18 k-points, 4 steps) to 3.3 h (112 atoms, 18 k-points, 12 steps) on 16 vCPUs, summing to 6.2 h.", "revPBE relaxation, 6 runs (spin-polarised): from 39 min (56 atoms, 24 k-points, 2 steps) to 6.2 h (112 atoms, 24 k-points, 5 steps) on 32 vCPUs, summing to 19 h.", "revPBE single point, with its SCF unconverged, 6 runs (spin-polarised): from 4.3 min (56 atoms, 18 k-points, light settings) to 38 min (56 atoms, 50 k-points) on 16 vCPUs, summing to 1.8 h.", "revPBE relaxation, with its SCF unconverged, 4 runs (spin-polarised): from 20 min (56 atoms, 24 k-points) to 56 min (112 atoms, 24 k-points) on 16 vCPUs, summing to 2.4 h.", "revPBE single point with band energies, 2 runs (56 atoms, 48 k-points, spin-polarised): 11 min (bands at 5 k-points) and 20 min (bands at 66 k-points) on 16 vCPUs (Intel Xeon).", "Together these used 1527 vCPU-hours."]}}